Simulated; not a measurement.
{"formula": "Tl3Mn2SnBr9", "space_group": "P-3m1", "property": "band gap", "method": {"name": "HSE06, without phonons or spin–orbit coupling, but for the values that name the coupling", "program": "dft", "known_error": "In our tests on 44 magnetic insulators of 3d metals, HSE06 missed the measured gap, mostly an edge of absorption, by 0.7 eV on average, and was usually too wide."}, "notes": ["Excitations within a partly filled d shell can absorb light far below this gap.", "That is with the moments along c, and is only an estimate, since a magnet's band edges may be other states in the two methods.", "The remaining notes are on the crystal's structure and ground state.", "r²SCAN+U+rVV10 can choose the wrong magnetic order, or give one to a crystal that really has none."], "structure": {"cell": {"a": 7.576, "c": 9.742}, "sites": [["Tl", "1a", 0, 0, 0], ["Tl", "2d", "1/3", "2/3", 0.2723], ["Mn", "2d", "1/3", "2/3", 0.8369], ["Sn", "1b", 0, 0, 0.5], ["Br", "3e", 0.5, 0, 0], ["Br", "6i", 0.168, 0.832, 0.6907]], "relaxed_in": "r²SCAN+U+rVV10 (U = 1.7 eV on Mn)", "starting_structure": "a calculated one from the Alexandria database"}, "values": {"band_gap_eV": 3.09, "gap_type": "indirect", "valence_top_at": "K", "conduction_bottom_at": "A", "least_direct_gap_eV": 3.42, "least_direct_gap_at": "L", "band_gap_with_spin_orbit_eV": 2.85, "sizes_of_the_largest_moments_within_atomic_spheres_μB": {"Mn": 4.47}}, "ground_state": {"method": "r²SCAN+U+rVV10", "program": "dft", "energy_above_hull_meV_per_atom": 81, "band_gap_eV": 2.67, "band_gap_with_spin_orbit_eV": 2.42, "magnetic_order": "antiferromagnetic"}, "notes_on_the_results": {"notes": ["The gap with spin–orbit coupling is HSE06's, less the 0.24 eV that the coupling takes from the gap in r²SCAN+U+rVV10 on this structure."]}, "run_times": {"this_property": ["HSE06 single point with band energies (15 atoms, 18 k-points, bands at 3 k-points, spin-polarised): 96 s on 16 vCPUs (Intel Xeon).", "PBEsol+U single point (15 atoms, 9 k-points, spin-polarised): 13 s on 4 vCPUs (Intel Xeon).", "HSE06 single point (15 atoms, 18 k-points, spin-polarised): 40 s on 16 vCPUs (Intel Xeon).", "Together these used 37 vCPU-minutes."]}}